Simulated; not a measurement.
{"formula": "Ba4Nb14O23", "space_group": "Cmmm", "property": "electric field gradients and quadrupole couplings", "method": {"name": "r²SCAN", "program": "dft", "known_error": "In our tests on 74 crystals, 83 quadrupole couplings of various elements lay typically 10% from the measured ones, and within 25% four times in five, though small ones can be far off."}, "notes": ["The gradients are for atoms at rest. Vzz is the tensor's principal value of largest size. A coupling is the size of eQVzz/h, for the isotope's tabulated quadrupole moment Q (Stone, IAEA, INDC(NDS)-0833, 2021). A site's number counts its element's sites in the structure's order."], "caution": "Some of these results are doubtful; see the notes after them.", "values": {"sites": {"Ba": {"Vzz_1e21_V_per_m2": -1.4, "asymmetry": 0.51, "isotope": "137Ba", "quadrupole_coupling_size_MHz": 7.99, "highest_NQR_line_MHz": 4.16}, "Nb1": {"Vzz_1e21_V_per_m2": -16.0, "asymmetry": 0.09, "Vzz_axis": "along c", "isotope": "93Nb", "quadrupole_coupling_size_MHz": 124, "highest_NQR_line_MHz": 20.7}, "Nb2": {"Vzz_1e21_V_per_m2": 8.95, "asymmetry": 0.28, "Vzz_axis": "along c (towards a neighbouring O)", "isotope": "93Nb", "quadrupole_coupling_size_MHz": 69.3, "highest_NQR_line_MHz": 11.5}, "Nb3": {"Vzz_1e21_V_per_m2": -5.17, "asymmetry": 0.01, "Vzz_axis": "along a (towards a neighbouring O)", "isotope": "93Nb", "quadrupole_coupling_size_MHz": 40.0, "highest_NQR_line_MHz": 6.67}, "Nb4": {"Vzz_1e21_V_per_m2": -15.2, "asymmetry": 0.62, "Vzz_axis": "along c", "isotope": "93Nb", "quadrupole_coupling_size_MHz": 118, "highest_NQR_line_MHz": 19.0}, "Nb5": {"Vzz_1e21_V_per_m2": -11.9, "asymmetry": 0.27, "Vzz_axis": "along b", "isotope": "93Nb", "quadrupole_coupling_size_MHz": 91.8, "highest_NQR_line_MHz": 15.2}, "Nb6": {"Vzz_1e21_V_per_m2": -7.05, "asymmetry": 0.55, "Vzz_axis": "along b (towards a neighbouring O)", "isotope": "93Nb", "quadrupole_coupling_size_MHz": 54.5, "highest_NQR_line_MHz": 8.87}, "Nb7": {"Vzz_1e21_V_per_m2": -7.63, "asymmetry": 0.13, "Vzz_axis": "at 87° to its shortest bond (to O)", "isotope": "93Nb", "quadrupole_coupling_size_MHz": 59.0, "highest_NQR_line_MHz": 9.82}, "O1": {"Vzz_1e21_V_per_m2": 2.77, "asymmetry": 0.11, "isotope": "17O", "quadrupole_coupling_size_MHz": 1.71, "highest_NQR_line_MHz": 0.512}, "O2": {"Vzz_1e21_V_per_m2": -0.9, "asymmetry": 0.81, "isotope": "17O", "quadrupole_coupling_size_MHz": 0.556, "highest_NQR_line_MHz": 0.152}, "O3": {"Vzz_1e21_V_per_m2": 2.07, "asymmetry": 0.75, "isotope": "17O", "quadrupole_coupling_size_MHz": 1.28, "highest_NQR_line_MHz": 0.354}, "O4": {"Vzz_1e21_V_per_m2": -2.08, "asymmetry": 0.52, "isotope": "17O", "quadrupole_coupling_size_MHz": 1.29, "highest_NQR_line_MHz": 0.368}, "O5": {"Vzz_1e21_V_per_m2": 1.1, "asymmetry": 0.92, "isotope": "17O", "quadrupole_coupling_size_MHz": 0.682, "highest_NQR_line_MHz": 0.183}, "O6": {"Vzz_1e21_V_per_m2": 1.6, "asymmetry": 0.87, "isotope": "17O", "quadrupole_coupling_size_MHz": 0.992, "highest_NQR_line_MHz": 0.268}, "O7": {"Vzz_1e21_V_per_m2": 1.31, "asymmetry": 0.3, "isotope": "17O", "quadrupole_coupling_size_MHz": 0.811, "highest_NQR_line_MHz": 0.239}, "O8": {"Vzz_1e21_V_per_m2": 2.25, "asymmetry": 0.53, "isotope": "17O", "quadrupole_coupling_size_MHz": 1.39, "highest_NQR_line_MHz": 0.399}, "O9": {"Vzz_1e21_V_per_m2": 1.19, "asymmetry": 0.59, "isotope": "17O", "quadrupole_coupling_size_MHz": 0.734, "highest_NQR_line_MHz": 0.208}}}, "structure": {"cell": {"a": 12.471, "b": 20.834, "c": 4.154}, "sites": [["Ba", "8p", 0.1692, 0.3981, 0], ["Nb", "2a", 0, 0, 0], ["Nb", "2c", 0.5, 0, 0.5], ["Nb", "4h", 0.1632, 0, 0.5], ["Nb", "4i", 0, 0.2034, 0], ["Nb", "4j", 0, 0.099, 0.5], ["Nb", "4j", 0, 0.2975, 0.5], ["Nb", "8q", 0.1598, 0.201, 0.5], ["O", "2b", 0.5, 0, 0], ["O", "4g", 0.1706, 0, 0], ["O", "4h", 0.339, 0, 0.5], ["O", "4i", 0, 0.1002, 0], ["O", "4i", 0, 0.3039, 0], ["O", "4j", 0, 0.4045, 0.5], ["O", "8p", 0.1668, 0.1962, 0], ["O", "8q", 0.1665, 0.3014, 0.5], ["O", "8q", 0.1699, 0.0996, 0.5]], "relaxed_in": "r²SCAN", "starting_structure": "a measured one from the Crystallography Open Database"}, "ground_state": {"method": "r²SCAN", "program": "dft", "energy_above_hull_meV_per_atom": 0, "magnetic_order": "none"}, "notes_on_the_results": {"notes": ["By Löwdin's projections, Nb1's d orbitals hold 3.88 electrons, and dxy + dx²−y² − (dxz + dyz)/2 − dz² is −0.94, with z along the axis of Vzz; Nb4's d orbitals hold 3.88 electrons, and dxy + dx²−y² − (dxz + dyz)/2 − dz² is −0.88, with z along the axis of Vzz; Nb5's d orbitals hold 3.88 electrons, and dxy + dx²−y² − (dxz + dyz)/2 − dz² is −0.93, with z along the axis of Vzz. These counts move charge from anions to cations, so they compare only between sites with like neighbours, and to about 0.03 electron. A positive imbalance makes Vzz more positive, but uneven p orbitals, which aren't counted, often outweigh it.", "At Ba, O1, O2, O3, O4, O5, O6, O7, O8 and O9, a coarser mesh of k-points may change the gradient by up to a quarter, or by 0.04 × 10²¹ V/m² where it is small.", "Where the asymmetry is near 1, Vzz's sign and axis say little."]}, "run_times": {"this_property": ["r²SCAN single point with electric field gradients, 2 runs (41 atoms): 19 s (192 k-points) and 31 s (120 k-points) on 16 vCPUs.", "r²SCAN single point (41 atoms, 160 k-points): 62 s on 16 vCPUs (AMD EPYC).", "Together these used 30 vCPU-minutes."]}}